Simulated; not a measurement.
{"series": "cyclo[CH2CH2CH2CH2CH2CH2CH2CH]* → cyclo[CH2CH2CH2CH2CH2CH2CHCH]* + H*, on the clean faces of conductors", "what_changes": "the face", "about": "These values are gathered from the members' own records, and the series may have further members that aren't given here. A pair of members is compared in the methods that have both. The methods disagree on it if two put it in opposite orders, each by more than any stated margin, and it's otherwise too close to tell if one is within that margin. Signs are counted likewise. A percentage is null where the mean size is within the margin. Agreement between methods doesn't show that they're right.", "quantities": [{"quantity": "the reaction's energy, in eV", "methods_and_checks": ["Plane-wave PAW DFT. rev-vdW-DF2 made the structures and vibrations, from starts that learned potentials proposed, and r²SCAN+rVV10, optB88-vdW and RPBE are single points on those structures. optB88-vdW is close kin to rev-vdW-DF2, so their agreement shows little, and RPBE has no dispersion, so it binds large fragments too weakly. A star marks what is adsorbed. Each fragment is alone in its cell on a clean face, where a film that grows is crowded and rough. Energies are electronic, with no zero-point energy unless they say so. Against 9 binding energies of H, O and small molecules on Ru, Rh and Ir, derived from measurements, the mean absolute error was 0.33 eV (29% of the mean size) in rev-vdW-DF2, 0.49 (43%) in r²SCAN+rVV10, 0.33 (29%) in optB88-vdW and 0.29 (25%) in RPBE. In rev-vdW-DF2, all of them were too strong. RPBE's error is mostly that of NH₃ and two alkanes, which it binds too weakly or not at all. In rev-vdW-DF2, 7 differences between them of over 0.2 eV (0.61 on average) were 25% off, and 100% had the right sign. So rev-vdW-DF2 missed our pass mark (0.2 eV and 25%, with differences under 50% off and 85% right in sign). Trends between faces are barely tested. No measured case had a halogen, a precursor or a large ligand, or was on Mo or a compound."], "members": [{"member": "Cu(111)", "rev-vdW-DF2": -0.24, "r²SCAN+rVV10": -0.34, "optB88-vdW": -0.21, "RPBE": -0.3}, {"member": "Ir(100)", "rev-vdW-DF2": -0.75, "r²SCAN+rVV10": -0.87, "optB88-vdW": -0.68, "RPBE": -0.53}, {"member": "Ir(111)", "rev-vdW-DF2": -0.41, "r²SCAN+rVV10": -0.51, "optB88-vdW": -0.37, "RPBE": -0.42}, {"member": "Ir(211)", "rev-vdW-DF2": -0.87, "r²SCAN+rVV10": -0.97, "optB88-vdW": -0.78, "RPBE": -1.03}, {"member": "IrAl(110)", "rev-vdW-DF2": -0.76, "r²SCAN+rVV10": -0.9, "optB88-vdW": -0.67, "RPBE": -0.76}, {"member": "IrSi(011)", "rev-vdW-DF2": 0.28, "r²SCAN+rVV10": 0.13, "optB88-vdW": 0.42, "RPBE": 0.52}, {"member": "Pt(111)", "rev-vdW-DF2": -0.43, "r²SCAN+rVV10": -0.56, "optB88-vdW": -0.31, "RPBE": -0.31}, {"member": "PtSi(011)", "rev-vdW-DF2": -0.2, "r²SCAN+rVV10": -0.38, "optB88-vdW": -0.16, "RPBE": -0.3}, {"member": "Rh(100)", "rev-vdW-DF2": -0.61, "r²SCAN+rVV10": -0.73, "optB88-vdW": -0.51, "RPBE": -0.54}, {"member": "Rh(111)", "rev-vdW-DF2": -0.57, "r²SCAN+rVV10": -0.62, "optB88-vdW": -0.51, "RPBE": -0.82}, {"member": "Rh(211)", "rev-vdW-DF2": -0.66, "r²SCAN+rVV10": -0.73, "optB88-vdW": -0.58, "RPBE": -0.83}, {"member": "Ru(0001)", "rev-vdW-DF2": -0.73, "r²SCAN+rVV10": -0.78, "optB88-vdW": -0.59, "RPBE": -0.89}, {"member": "η₂-CuAl(001)", "rev-vdW-DF2": 0.17, "r²SCAN+rVV10": 0.3, "optB88-vdW": 0.08, "RPBE": 0.23}, {"member": "θ-CuAl₂(001)", "rev-vdW-DF2": 0.2, "r²SCAN+rVV10": 0.1, "optB88-vdW": 0.16, "RPBE": 0.28}, {"member": "θ-CuAl₂(101)", "rev-vdW-DF2": 0.51, "r²SCAN+rVV10": 0.48, "optB88-vdW": 0.53, "RPBE": 0.31}], "agreement": {"margin": 0.05, "all methods but RPBE": {"on_each_member's_sign": {"agree": 15, "disagree": 0}, "on_each_pair's_order": {"agree": 93, "disagree": 2, "too_close_to_tell": 10}}, "all methods": {"on_each_member's_sign": {"agree": 15, "disagree": 0}, "on_each_pair's_order": {"agree": 83, "disagree": 10, "too_close_to_tell": 12}}, "r²SCAN+rVV10 against rev-vdW-DF2": {"on_each_member's_sign": {"agree": 15, "disagree": 0}, "on_each_pair's_order": {"agree": 93, "disagree": 1, "too_close_to_tell": 11}, "mean_difference": -0.0873, "mean_absolute_difference_as_percent_of_the_mean_size": 21.2, "mean_absolute_difference_in_changes_between_members_as_percent_of_their_mean_size": 14.5}, "optB88-vdW against rev-vdW-DF2": {"on_each_member's_sign": {"agree": 15, "disagree": 0}, "on_each_pair's_order": {"agree": 96, "disagree": 0, "too_close_to_tell": 9}, "mean_difference": 0.0593, "mean_absolute_difference_as_percent_of_the_mean_size": 15.6, "mean_absolute_difference_in_changes_between_members_as_percent_of_their_mean_size": 14.1}, "RPBE against rev-vdW-DF2": {"on_each_member's_sign": {"agree": 15, "disagree": 0}, "on_each_pair's_order": {"agree": 87, "disagree": 5, "too_close_to_tell": 13}, "mean_difference": -0.0213, "mean_absolute_difference_as_percent_of_the_mean_size": 25.7, "mean_absolute_difference_in_changes_between_members_as_percent_of_their_mean_size": 35.5}}}, {"quantity": "the barrier, as the rise from the reactants to the highest of them, the top and the products, in eV", "methods_and_checks": ["Plane-wave PAW DFT. rev-vdW-DF2 made the structures and vibrations, from starts that learned potentials proposed, and r²SCAN+rVV10, optB88-vdW and RPBE are single points on those structures. optB88-vdW is close kin to rev-vdW-DF2, so their agreement shows little, and RPBE has no dispersion, so it binds large fragments too weakly. A star marks what is adsorbed. Each fragment is alone in its cell on a clean face, where a film that grows is crowded and rough. Energies are electronic, with no zero-point energy unless they say so. Against 15 barriers of small molecules on Ru, Rh, Ir and NiAl, derived from measurements (three are those of functionals that match molecular beams, one of them RPBE), the mean absolute error was 0.41 eV (46% of the mean size) in rev-vdW-DF2, 0.50 (55%) in r²SCAN+rVV10, 0.35 (39%) in optB88-vdW and 0.16 (18%) in RPBE. On average rev-vdW-DF2 put the 7 from the gas 0.56 eV (77%) too low, the 5 splittings on the surface 0.29 eV (31%) too low and the 3 recombinations 0.28 eV (22%) too high. In rev-vdW-DF2, 29 differences between them of over 0.2 eV (0.87 on average) were 58% off, and 86% had the right sign. So rev-vdW-DF2 missed our pass mark (0.2 eV and 25%, with differences under 50% off and 85% right in sign). RPBE met it. Trends between faces are barely tested. No measured case had a halogen, a precursor or a large ligand, or was on Mo or a silicide."], "members": [{"member": "Cu(111)", "rev-vdW-DF2": 0.55, "r²SCAN+rVV10": 0.51, "optB88-vdW": 0.63, "RPBE": 0.52}, {"member": "Ir(100)", "rev-vdW-DF2": 0.16, "r²SCAN+rVV10": 0.11, "optB88-vdW": 0.25, "RPBE": 0.31}, {"member": "Ir(111)", "rev-vdW-DF2": 0.39, "r²SCAN+rVV10": 0.37, "optB88-vdW": 0.47, "RPBE": 0.35}, {"member": "Ir(211)", "rev-vdW-DF2": 0.31, "r²SCAN+rVV10": 0.34, "optB88-vdW": 0.38, "RPBE": 0.12}, {"member": "IrAl(110)", "rev-vdW-DF2": 0.55, "r²SCAN+rVV10": 0.51, "optB88-vdW": 0.64, "RPBE": 0.54}, {"member": "IrSi(011)", "rev-vdW-DF2": 0.96, "r²SCAN+rVV10": 1.0, "optB88-vdW": 1.03, "RPBE": 1.11}, {"member": "Pt(111)", "rev-vdW-DF2": 0.55, "r²SCAN+rVV10": 0.51, "optB88-vdW": 0.66, "RPBE": 0.59}, {"member": "PtSi(011)", "rev-vdW-DF2": 1.19, "r²SCAN+rVV10": 1.2, "optB88-vdW": 1.2, "RPBE": 1.43}, {"member": "Rh(100)", "rev-vdW-DF2": 0.21, "r²SCAN+rVV10": 0.2, "optB88-vdW": 0.26, "RPBE": 0.11}, {"member": "Rh(111)", "rev-vdW-DF2": 0.32, "r²SCAN+rVV10": 0.37, "optB88-vdW": 0.39, "RPBE": 0.0}, {"member": "Rh(211)", "rev-vdW-DF2": 0.03, "r²SCAN+rVV10": 0.0, "optB88-vdW": 0.14, "RPBE": 0.14}, {"member": "Ru(0001)", "rev-vdW-DF2": 0.12, "r²SCAN+rVV10": 0.13, "optB88-vdW": 0.22, "RPBE": 0.0}, {"member": "η₂-CuAl(001)", "rev-vdW-DF2": 1.04, "r²SCAN+rVV10": 1.09, "optB88-vdW": 1.03, "RPBE": 0.96}, {"member": "θ-CuAl₂(001)", "rev-vdW-DF2": 1.05, "r²SCAN+rVV10": 1.12, "optB88-vdW": 1.06, "RPBE": 1.19}, {"member": "θ-CuAl₂(101)", "rev-vdW-DF2": 1.14, "r²SCAN+rVV10": 1.18, "optB88-vdW": 1.19, "RPBE": 1.09}], "agreement": {"margin": 0.05, "all methods but RPBE": {"on_each_member's_sign": {"agree": 14, "disagree": 0, "too_close_to_tell": 1}, "on_each_pair's_order": {"agree": 92, "disagree": 0, "too_close_to_tell": 13}}, "all methods": {"on_each_member's_sign": {"agree": 12, "disagree": 0, "too_close_to_tell": 3}, "on_each_pair's_order": {"agree": 80, "disagree": 8, "too_close_to_tell": 17}}, "r²SCAN+rVV10 against rev-vdW-DF2": {"on_each_member's_sign": {"agree": 14, "disagree": 0, "too_close_to_tell": 1}, "on_each_pair's_order": {"agree": 95, "disagree": 0, "too_close_to_tell": 10}, "mean_difference": 0.00467, "mean_absolute_difference_as_percent_of_the_mean_size": 6.2, "mean_absolute_difference_in_changes_between_members_as_percent_of_their_mean_size": 10.1}, "optB88-vdW against rev-vdW-DF2": {"on_each_member's_sign": {"agree": 14, "disagree": 0, "too_close_to_tell": 1}, "on_each_pair's_order": {"agree": 94, "disagree": 0, "too_close_to_tell": 11}, "mean_difference": 0.0653, "mean_absolute_difference_as_percent_of_the_mean_size": 11.7, "mean_absolute_difference_in_changes_between_members_as_percent_of_their_mean_size": 9.0}, "RPBE against rev-vdW-DF2": {"on_each_member's_sign": {"agree": 12, "disagree": 0, "too_close_to_tell": 3}, "on_each_pair's_order": {"agree": 84, "disagree": 7, "too_close_to_tell": 14}, "mean_difference": -0.00733, "mean_absolute_difference_as_percent_of_the_mean_size": 20.7, "mean_absolute_difference_in_changes_between_members_as_percent_of_their_mean_size": 36.8}}}]}